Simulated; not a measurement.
{"formula": "GdAu", "space_group": "Cmcm", "property": "relaxed structure and formation energy", "method": {"name": "r²SCAN", "program": "our DFT code", "known_error": "On alloys and other crystals with few anions or none in our tests, it missed measured formation enthalpies by 0.05 eV per atom and volumes by 1.5% on average. Its competing phases and elements may have used one too. Put on one zero, their energies agreed within 0.13 meV per atom in nine of ten, but about one magnetic run in fifty ended in another state."}, "notes": ["A learned potential took the relaxation's first steps, and DFT finished it. No distortion of lower symmetry was looked for, except any that an order of spins or orbitals brings, so the crystal may be unstable against one.", "The values with spin–orbit coupling rest on a further run, with no atom moved and the spins started along c. All the others leave it out. In our tests on six compounds, our DFT code and VASP differed by 0.01 eV per atom on average in the coupling's effect on the formation energy.", "The hull is built from a list of measured and predicted phases of these elements, in the same method. Most of those were relaxed by a learned potential and then loosely by DFT, which in a few left the potential's cell as it was.", "In our tests the cohesive energies of 22 transition metals missed by 0.4 eV per atom on average, and a compound carries its elements' errors in proportion.", "The states at the Fermi level are averaged over about 0.1 eV.", "The formation energy is relative to ferromagnetic hcp Gd and fcc Au.", "r²SCAN can choose the wrong magnetic order in a metal."], "structure": {"cell": {"a": 3.795, "b": 11.088, "c": 4.653}, "sites": [["Gd", "4c", 0, 0.1381, 0.25], ["Au", "4c", 0, 0.4113, 0.25]], "relaxed_in": "r²SCAN", "before_relaxation": {"source": "a calculated one from the Open Quantum Materials Database", "space_group": "Cmcm", "cell": {"a": 3.877, "b": 10.789, "c": 4.671}, "sites": [["Gd", "4c", 0, 0.138, 0.25], ["Au", "4c", 0, 0.4126, 0.25]]}}, "values": {"formation_energy_eV_per_atom": -0.883, "energy_above_hull_meV_per_atom": 0, "cohesive_energy_eV_per_atom": 4.61, "band_gap_eV": 0.0, "states_at_fermi_level_per_eV_per_atom": 0.62, "unenhanced_sommerfeld_coefficient_mJ_per_K2_per_mol_of_atoms": 1.46, "density_g_per_cm3": 12.02, "volume_Å3_per_atom": 24.47, "magnetic_order": "antiferromagnetic", "kind_of_order_is_decided_in_this_method": true, "net_moment_μB_per_formula_unit": 0.0, "formation_energy_with_spin_orbit_eV_per_atom": -0.917, "band_gap_with_spin_orbit_eV": 0.0, "states_at_fermi_level_with_spin_orbit_per_eV_per_atom": 0.62, "dimensions_of_bonding": 3, "is_polar": false, "nearest_neighbours_Å": {"Gd–Au": 3.03}, "neighbours": {"Gd": "7 Au (1 at 3.03, 4 at 3.05 and 2 at 3.15 Å) and 8 Gd (2 at 3.80, 2 at 3.85 and 4 at 3.90 Å)", "Au": "7 Gd (1 at 3.03, 4 at 3.05 and 2 at 3.15 Å) and 2 Au at 3.05 Å"}, "lowest_mixture_of_other_formulas": [{"formula": "Gd3Au4", "space_group": "R-3", "share_of_atoms": 0.583, "formation_energy_eV_per_atom": -0.867, "structure_is_by_analogy": true}, {"formula": "Gd3Au2", "space_group": "P4/mbm", "share_of_atoms": 0.417, "formation_energy_eV_per_atom": -0.71, "structure_is_by_analogy": true}], "energy_above_that_mixture_meV_per_atom": -82}, "measured": ["Measured on GdAu (Pm-3m): volume 23.35 Å³/atom (diffraction).", "Measured on GdAu (Pm-3m): volume 23.19 Å³/atom (diffraction)."], "notes_on_the_results": {"notes": ["Another structure of this formula, one built by analogy with a form of CeAu, in space group Pnma, lies 8 meV per atom above the crystal.", "The relaxed crystal is itself among the listed phases, one built by analogy with a form of TbAu."]}, "run_times": {"relaxation_and_ground_state": ["Our DFT code, r²SCAN single point, 8 runs (spin-polarised): from 8 s (4 atoms, 96 k-points) to 24 s (8 atoms, 240 k-points, light settings) on 4 vCPUs (AMD EPYC), summing to 2.1 min.", "Our DFT code, r²SCAN single point, 5 runs (8 atoms, spin-polarised, light settings): from 10 s to 13 s (both of those: 270 k-points) on 16 vCPUs (AMD EPYC), summing to 57 s.", "Our DFT code, r²SCAN relaxation, 4 runs (4 atoms, spin-polarised): from 10 s (420 k-points, 5 steps) to 48 s (2,160 k-points, 5 steps) on 16 vCPUs (AMD EPYC), summing to 1.7 min.", "Our DFT code, r²SCAN single point with band energies (4 atoms, 2,160 k-points, bands at 374 k-points, spin-polarised): 44 s on 16 vCPUs (AMD EPYC).", "Our DFT code, r²SCAN single point with density of states (4 atoms, 1,755 k-points, spin-polarised): 21 s on 16 vCPUs (AMD EPYC).", "Our DFT code, r²SCAN+SOC single point with density of states (4 atoms, 1,755 k-points): 8.6 min on 16 vCPUs (AMD EPYC).", "Together these used 3.4 vCPU-hours."]}}